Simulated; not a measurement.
{"formula": "Mg7SBr12", "space_group": "R-3", "property": "spin–orbit splittings at the band edges", "method": {"name": "r²SCAN with spin–orbit coupling", "program": "dft", "known_error": "In our tests on 11 semiconductors with no atom heavier than tellurium, r²SCAN's split-off energies were typically 5% under the measured ones (in Carrier and Wei, arXiv:cond-mat/0403409), while its gaps are usually too narrow, and its spin splittings have had only one test against measurement (Sakano et al., arXiv:1205.3005)."}, "notes": ["The bands, and so the gap, were made self-consistent with spin–orbit coupling, with no atom moved.", "The crystal has an inversion, which with time reversal keeps every level twofold, so no band's spins are split.", "The remaining notes are on the crystal's structure and ground state.", "The gap of a halide in r²SCAN+rVV10 is typically 25 to 35% too narrow, by our tests."], "structure": {"cell": {"a": 13.708, "c": 9.335}, "sites": [["Mg", "3a", 0, 0, 0], ["Mg", "18f", 0.0507, 0.1771, 0.3359], ["S", "3b", 0, 0, 0.5], ["Br", "18f", 0.028, 0.5863, 0.1617], ["Br", "18f", 0.0527, 0.1754, 0.8301]], "relaxed_in": "r²SCAN+rVV10", "starting_structure": "a calculated one from the Alexandria database"}, "values": {"r²SCAN_gap_without_the_coupling_eV": 4.74, "r²SCAN_gap_with_the_coupling_eV": 4.64, "valence_top_at": "Γ", "conduction_bottom_at": "Γ", "valence_spin_splitting_meV": 0, "valence_spin_splitting_coefficient_α_eV_Å": 0, "conduction_spin_splitting_meV": 0, "conduction_spin_splitting_coefficient_α_eV_Å": 0}, "ground_state": {"method": "r²SCAN+rVV10", "program": "dft", "energy_above_hull_meV_per_atom": 42, "magnetic_order": "none"}, "notes_on_the_results": {"notes": ["Without the coupling, neither edge is a threefold level that lies clear of the other bands, so no split-off energy is given."]}, "run_times": {"this_property": ["r²SCAN single point (20 atoms, 3×3×3 k-mesh): 21 s on 4 vCPUs (Intel Xeon).", "r²SCAN single point (20 atoms, 100 k-points): 9 s on 16 vCPUs (Intel Xeon).", "r²SCAN single point with band energies (20 atoms, 3×3×3 k-mesh, bands at 47 k-points): 13 s on 16 vCPUs (Intel Xeon).", "r²SCAN single point with band energies (20 atoms, 3×3×3 k-mesh, bands at 13 k-points): 13 s on 4 vCPUs (Intel Xeon).", "r²SCAN+SOC single point with band energies (20 atoms, 3×3×3 k-mesh, with a search for the band edges over many further k-points): 43 s on 16 vCPUs (Intel Xeon).", "Together these used 20 vCPU-minutes."]}}